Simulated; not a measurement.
{"stack_from_the_bottom_up": "Ir(111) | 7 atomic planes of Mo(110) | Ir(111)", "subject": "The electrical resistance and the adhesion of a thin crystalline layer between two conductors, as at the floor of a via in a chip's wiring.", "series": ["Conductors on both sides of 7 atomic planes of Mo(110) (what changes is the conductor, and with it the match of the lattices)", "Films of Mo(110) between two crystals of Ir(111) (what changes is the film's thickness)"], "method": {"structure": "Plane-wave PAW r²SCAN in our DFT code, at 0 K, with a smooth cutoff centred on 570 eV and no spin–orbit coupling. The slab has 248 atoms and 97 Å², with vacuum beyond it and a dipole correction. Its crystals share one plane lattice, at which each bulk was relaxed along the normal. Each lead's outer planes keep that bulk's spacing, and the upper ones move as one block. The rest was relaxed with 10 k-points in the plane and 0.2 eV of Gaussian smearing, without spin.", "search": "The learned potentials PET-MAD-XS and PET-MAD proposed forms, in 360 relaxations and short anneals. Those varied each crystal's translation and twin, and the number of each lead's atoms at its face (by whole formula units), which come from or go to its bulk. 2 of 2 independent searches ended within 0.01 J/m² of PET-MAD's lowest. r²SCAN relaxed 4 forms, and the lowest that kept both leads' crystals whole is given, whose start PET-MAD had put 0.01 J/m² over its own. The faces, their terminations and orientation, and the repeat were chosen, and not searched. The interfaces were kept sharp, so mixing and reaction weren't tried.", "resistance": "Landauer transmission at zero bias between two semi-infinite perfect crystals, from plane-wave PAW DFT in our DFT code, in r²SCAN, PBEsol, LAK (the meta-GGA of Lebeda, Aschebrock and Kümmel) and PBEsol+SOC (with spin–orbit coupling), all on one structure. The junction's potential comes from a slab of 398 atoms, with about 15 Å or more of each crystal, k-points that span 38 Å or more, a Gaussian smearing of 0.1 eV and no search for lower electronic states. Each crystal's potential comes from a bulk run of its own. The plane waves fade out smoothly around 570 eV in r²SCAN, 330 eV in PBEsol, 570 eV in LAK and 330 eV in PBEsol+SOC. The conductance per area, G, is averaged over the electrons' energies at 300 K, with the atoms at rest, and is summed over 50 inequivalent k-points in r²SCAN, on a fixed mesh of 12×8. With G₁ and G₂ the perfect crystals' ballistic conductances, the specific resistance is 1/G − (1/G₁ + 1/G₂)/2, a formula that takes the arriving electrons' directions to be randomised. 1 fΩ m² is 10⁻¹⁵ Ω m².", "adhesion": "The work of adhesion parts two materials. A bare lead is left with a perfect, pure face, for which any atoms come from or go to its bulk, and a film stays on its other side. The stack has the same layers from both ends, so only its upper side was parted. Each half keeps the stack's plane lattice, and was shaken and relaxed by r²SCAN, with no search for reconstructions. The energies are single points with 18 k-points and 0.15 eV of smearing, extrapolated to none, each with a search for lower electronic states, which tries other magnetic orders in r²SCAN only. PBEsol and RPBE use r²SCAN's structures, scaled evenly to their own mean volume of the two leads."}, "checks_and_errors": {"resistance": "This method missed its lab check. On sharp joins of 27 pairs of elemental metals, the main method differed from the resistances measured in cold, mostly sputtered multilayers by a factor of 1.8 on average, with 16 too high, and several off by over threefold. A magnet counted by a quarter of the sum of its two spins' resistances. Without the 4 pairs that mix most in those samples the mean factor was 1.6. Where two pairs' measurements differ by over 75%, it ordered them rightly 83% of the time. Through a layer of h-BN it was many orders of magnitude under the one measurement, whose transferred sheet may not have been in clean contact. We found no usable measurement for a conducting liner, a residue or a compound's join. As a second code, SIESTA with TBtrans repeated 88 of our smaller junctions in PBEsol, on the same structures and by the same formula. Of those, 53 had a liner or residue, and 81 were drawn at random. It gave no result on 2 more. It hadn't finished 2 more. Our DFT code's whole resistance differed from SIESTA's by a median 1.9%, and by at most 17%.", "adhesion": "Works of adhesion missed our lab check, on 12 similar pairs, nearly all with Cu. Clean cells at 0 K differed from the measurements, most of which were made hot, by 99% of their size on average (10 too high).", "our_tests_of_these_stacks": "In 12 stacks, longer leads with refined k-points moved the resistance by under 4%, but by 9% through graphene. In eight, denser k-points moved the work by under 1%. Relaxing 4 Å more of each lead moved the work by up to 3%, and the resistance by up to 4% in six joins and by 5, 9 and 21% through three crystalline films. In 11 such stacks drawn at random, a search of twice the effort from another seed found a form over 0.01 J/m² lower once, by 0.08 J/m². The match matters more: Mo(001) | TiN(001) | Mo(001) had about three times the resistance and twice the adhesion with Mo[100] along TiN[110], atom for atom, as with their cube axes aligned, at 8:9 cells.", "limits": "The film has no vacancies or grain boundaries, and its atoms are at rest, so it lacks a real film's own resistivity, and its resistance needn't rise with its thickness. A real liner is often amorphous, off its formula or oxidised. A small repeat has no widely spaced misfit dislocations, and fixes the crystals' orientation and strain."}, "layers_in_r²SCAN": {"lower Ir": {"crystal": "fcc", "surface_cells": 15, "principal_strains_in_the_plane_percent": [0.7, 0.0], "strain_along_the_normal_percent": -0.2}, "Mo": {"crystal": "bcc", "surface_cells": 14, "principal_strains_in_the_plane_percent": [-0.1, -1.4], "height_from_its_lowest_atom_to_its_highest_A": 13.61, "mean_and_largest_distance_of_an_atom_from_its_crystal's_site_A": [0.05, 0.24], "least_angle_between_its_closest_rows_and_those_of_the_crystal_below_deg": 11}, "upper Ir": {"crystal": "fcc", "surface_cells": 15, "principal_strains_in_the_plane_percent": [0.7, 0.0], "strain_along_the_normal_percent": -0.2, "least_angle_between_its_closest_rows_and_those_of_the_crystal_below_deg": 11, "orientation": "the lower lead's"}, "atoms_added_to_the_lower_and_the_upper_lead's_perfect_face": [0, 0]}, "resistance": {"by_method": {"r²SCAN": {"specific_resistance_fOhm_m2": 1.77, "conductance_per_fOhm_m2": 0.4353, "perfect_crystal's_ballistic_conductance_per_fOhm_m2": 1.89, "percent_of_channels_reflected": 76.9, "change_in_the_resistance_on_every_other_k_point_percent": -0.1}, "PBEsol": {"specific_resistance_fOhm_m2": 1.65, "conductance_per_fOhm_m2": 0.4607, "perfect_crystal's_ballistic_conductance_per_fOhm_m2": 1.91, "percent_of_channels_reflected": 75.9, "change_in_the_resistance_on_every_other_k_point_percent": 0.0}, "LAK": {"specific_resistance_fOhm_m2": 1.92, "conductance_per_fOhm_m2": 0.4069, "perfect_crystal's_ballistic_conductance_per_fOhm_m2": 1.85, "percent_of_channels_reflected": 78.0, "change_in_the_resistance_on_every_other_k_point_percent": -1.8}, "PBEsol+SOC": {"specific_resistance_fOhm_m2": 1.77, "conductance_per_fOhm_m2": 0.4298, "perfect_crystal's_ballistic_conductance_per_fOhm_m2": 1.8, "percent_of_channels_reflected": 76.1, "change_in_the_resistance_on_every_other_k_point_percent": 0.6}}, "range_across_methods_as_percent_of_their_mean": 15.2, "what_it_adds_to_a_via_of_10_by_10_nm_in_r²SCAN_ohm": 17.7}, "adhesion": {"Mo | upper Ir": {"work_of_adhesion_J_m2": {"r²SCAN": 5.2, "PBEsol": 5.43, "RPBE": 4.42}, "work_functions_of_the_parted_faces_in_r²SCAN_eV": {"lower half": 4.61, "upper half": 5.56}}}, "with_copper_for_comparison": {"Cu(111) | 7 atomic planes of Mo(110) | Cu(111)": {"specific_resistance_fOhm_m2": {"r²SCAN": 2.03, "PBEsol": 1.96, "LAK": 2.18}, "work_of_adhesion_J_m2": {"r²SCAN": 3.59, "PBEsol": 3.83, "RPBE": 2.84}}}, "bonds_and_charges_in_r²SCAN": {"lower Ir | Mo": {"spacing_of_the_two_first_layers_A": 2.29, "their_ranges_of_heights_A": [0.2, 0.14], "pairs_of_the_two_materials": {"Ir-Mo": {"shortest_A": 2.48, "within_3.43_A": {"per_nm2": 46.5, "mean_A": 2.87}}}, "atoms_at_the_interface": {"lower Ir": {"Ir": {"atoms": 15, "mean_bader_charge_e": -0.31}}, "Mo": {"Mo": {"atoms": 14, "mean_bader_charge_e": 0.32}}}}, "Mo | upper Ir": {"spacing_of_the_two_first_layers_A": 2.29, "their_ranges_of_heights_A": [0.14, 0.19], "pairs_of_the_two_materials": {"Mo-Ir": {"shortest_A": 2.48, "within_3.43_A": {"per_nm2": 46.5, "mean_A": 2.87}}}, "atoms_at_the_interface": {"Mo": {"Mo": {"atoms": 14, "mean_bader_charge_e": 0.32}}, "upper Ir": {"Ir": {"atoms": 15, "mean_bader_charge_e": -0.31}}}}, "the leads' deeper relaxed planes": {"lower Ir": {"Ir": {"atoms": 30, "mean_bader_charge_e": 0.0}}, "upper Ir": {"Ir": {"atoms": 30, "mean_bader_charge_e": 0.0}}}, "net_bader_charge_e_per_nm2": {"lower Ir": -4.9, "Mo": 9.8, "upper Ir": -4.9}}, "structure": {"about": "The relaxed slab. Its first 30 atoms and its next 30 are perfect crystal, which the lower and the upper lead continue.", "cell_A": [[8.1663, 0.0, 0.0], [1.4116, 11.8504, 0.0], [0.0, 0.0, 49.0]], "atoms_A": [["Ir", 2.729, 3.168, 8.715], ["Ir", 1.378, 5.539, 8.715], ["Ir", 8.193, 7.909, 8.715], ["Ir", 6.842, 10.279, 8.715], ["Ir", 4.08, 0.798, 8.715], ["Ir", 5.451, 3.168, 8.715], ["Ir", 4.1, 5.539, 8.715], ["Ir", 2.749, 7.909, 8.715], ["Ir", 1.398, 10.279, 8.715], ["Ir", 6.802, 0.798, 8.715], ["Ir", 8.173, 3.168, 8.715], ["Ir", 6.822, 5.539, 8.715], ["Ir", 5.471, 7.909, 8.715], ["Ir", 4.12, 10.279, 8.715], ["Ir", 1.358, 0.798, 8.715], ["Ir", 1.37, 3.961, 6.5], ["Ir", 8.185, 6.331, 6.5], ["Ir", 6.834, 8.701, 6.5], ["Ir", 5.483, 11.071, 6.5], ["Ir", 2.721, 1.591, 6.5], ["Ir", 4.092, 3.961, 6.5], ["Ir", 2.741, 6.331, 6.5], ["Ir", 1.39, 8.701, 6.5], ["Ir", 8.205, 11.071, 6.5], ["Ir", 5.443, 1.591, 6.5], ["Ir", 6.814, 3.961, 6.5], ["Ir", 5.463, 6.331, 6.5], ["Ir", 4.112, 8.701, 6.5], ["Ir", 2.761, 11.071, 6.5], ["Ir", 8.165, 1.591, 6.5], ["Ir", 4.758, 2.782, 40.077], ["Ir", 3.407, 5.152, 40.077], ["Ir", 2.056, 7.522, 40.077], ["Ir", 8.871, 9.892, 40.077], ["Ir", 6.109, 0.412, 40.077], ["Ir", 7.48, 2.782, 40.077], ["Ir", 6.129, 5.152, 40.077], ["Ir", 4.778, 7.522, 40.077], ["Ir", 3.427, 9.892, 40.077], ["Ir", 0.664, 0.412, 40.077], ["Ir", 2.036, 2.782, 40.077], ["Ir", 0.685, 5.152, 40.077], ["Ir", 7.5, 7.522, 40.077], ["Ir", 6.149, 9.892, 40.077], ["Ir", 3.387, 0.412, 40.077], ["Ir", 6.117, 1.99, 42.292], ["Ir", 4.766, 4.36, 42.292], ["Ir", 3.415, 6.73, 42.292], ["Ir", 2.064, 9.1, 42.292], ["Ir", 8.88, 11.47, 42.292], ["Ir", 0.673, 1.99, 42.292], ["Ir", 7.488, 4.36, 42.292], ["Ir", 6.137, 6.73, 42.292], ["Ir", 4.786, 9.1, 42.292], ["Ir", 3.435, 11.47, 42.292], ["Ir", 3.395, 1.99, 42.292], ["Ir", 2.044, 4.36, 42.292], ["Ir", 8.859, 6.73, 42.292], ["Ir", 7.508, 9.1, 42.292], ["Ir", 6.158, 11.47, 42.292], ["Ir", 6.821, 0.816, 15.436], ["Ir", 5.332, 3.112, 15.404], ["Ir", 4.119, 5.589, 15.284], ["Ir", 2.813, 7.914, 15.421], ["Ir", 1.465, 10.237, 15.359], ["Ir", 1.339, 0.808, 15.338], ["Ir", 8.13, 3.203, 15.39], ["Ir", 6.787, 5.465, 15.302], ["Ir", 5.596, 7.898, 15.346], ["Ir", 4.133, 10.258, 15.472], ["Ir", 4.009, 0.755, 15.48], ["Ir", 2.659, 3.221, 15.318], ["Ir", 1.408, 5.569, 15.31], ["Ir", 8.278, 7.832, 15.382], ["Ir", 6.958, 10.259, 15.429], ["Ir", 5.432, 1.572, 13.146], ["Ir", 4.076, 3.954, 13.123], ["Ir", 2.764, 6.329, 13.082], ["Ir", 1.416, 8.687, 13.129], ["Ir", 8.211, 11.083, 13.13], ["Ir", 8.145, 1.591, 13.105], ["Ir", 6.79, 3.921, 13.106], ["Ir", 5.491, 6.339, 13.103], ["Ir", 4.157, 8.699, 13.139], ["Ir", 2.765, 11.065, 13.143], ["Ir", 2.708, 1.59, 13.148], ["Ir", 1.346, 3.951, 13.08], ["Ir", 8.195, 6.302, 13.113], ["Ir", 6.878, 8.718, 13.127], ["Ir", 5.502, 11.065, 13.165], ["Ir", 4.079, 2.37, 10.912], ["Ir", 2.731, 4.748, 10.896], ["Ir", 1.39, 7.118, 10.9], ["Ir", 8.222, 9.494, 10.911], ["Ir", 5.436, 0.005, 10.917], ["Ir", 6.791, 2.367, 10.9], ["Ir", 5.45, 4.745, 10.902], ["Ir", 4.118, 7.128, 10.899], ["Ir", 2.772, 9.487, 10.916], ["Ir", 0.004, 0.008, 10.911], ["Ir", 1.363, 2.372, 10.902], ["Ir", 8.165, 4.745, 10.895], ["Ir", 6.84, 7.125, 10.903], ["Ir", 5.494, 9.494, 10.917], ["Ir", 2.722, 0.003, 10.924], ["Mo", 4.692, 7.768, 17.666], ["Mo", 3.991, 5.22, 17.731], ["Mo", 3.233, 2.684, 17.709], ["Mo", 2.272, 0.181, 17.672], ["Mo", 2.68, 9.518, 17.656], ["Mo", 1.745, 6.958, 17.619], ["Mo", 1.061, 4.339, 17.592], ["Mo", 8.319, 1.798, 17.618], ["Mo", 8.738, 11.186, 17.659], ["Mo", 7.801, 8.748, 17.723], ["Mo", 7.008, 6.247, 17.679], ["Mo", 6.336, 3.699, 17.652], ["Mo", 5.353, 1.112, 17.674], ["Mo", 5.705, 10.379, 17.673], ["Mo", 6.347, 8.267, 19.908], ["Mo", 5.507, 5.709, 19.898], ["Mo", 4.673, 3.153, 19.913], ["Mo", 3.759, 0.61, 19.927], ["Mo", 4.231, 9.925, 19.918], ["Mo", 3.332, 7.39, 19.918], ["Mo", 2.492, 4.847, 19.908], ["Mo", 1.646, 2.304, 19.904], ["Mo", 2.132, 11.618, 19.913], ["Mo", 1.203, 9.082, 19.914], ["Mo", 8.513, 6.543, 19.905], ["Mo", 7.682, 4.012, 19.901], ["Mo", 6.792, 1.487, 19.916], ["Mo", 7.262, 10.817, 19.93], ["Mo", 7.893, 8.669, 22.149], ["Mo", 7.016, 6.135, 22.138], ["Mo", 6.143, 3.597, 22.15], ["Mo", 5.253, 1.054, 22.163], ["Mo", 5.764, 10.354, 22.163], ["Mo", 4.874, 7.812, 22.155], ["Mo", 4.002, 5.272, 22.142], ["Mo", 3.122, 2.736, 22.148], ["Mo", 2.231, 0.199, 22.155], ["Mo", 2.748, 9.511, 22.155], ["Mo", 1.861, 6.971, 22.147], ["Mo", 0.99, 4.428, 22.142], ["Mo", 8.27, 1.889, 22.147], ["Mo", 8.786, 11.202, 22.154], ["Mo", 1.239, 9.084, 24.403], ["Mo", 8.525, 6.548, 24.396], ["Mo", 7.645, 4.013, 24.39], ["Mo", 6.758, 1.472, 24.392], ["Mo", 7.276, 10.781, 24.399], ["Mo", 6.39, 8.241, 24.401], ["Mo", 5.511, 5.705, 24.4], ["Mo", 4.63, 3.165, 24.394], ["Mo", 3.736, 0.623, 24.396], ["Mo", 4.254, 9.932, 24.398], ["Mo", 3.374, 7.392, 24.392], ["Mo", 2.494, 4.856, 24.392], ["Mo", 1.609, 2.316, 24.394], ["Mo", 2.127, 11.625, 24.4], ["Mo", 2.742, 9.5, 26.642], ["Mo", 1.868, 6.962, 26.654], ["Mo", 0.991, 4.428, 26.644], ["Mo", 8.266, 1.895, 26.639], ["Mo", 8.781, 11.208, 26.645], ["Mo", 7.894, 8.668, 26.65], ["Mo", 7.024, 6.125, 26.646], ["Mo", 6.137, 3.585, 26.638], ["Mo", 5.242, 1.048, 26.639], ["Mo", 5.762, 10.362, 26.645], ["Mo", 4.883, 7.825, 26.651], ["Mo", 4.011, 5.286, 26.638], ["Mo", 3.121, 2.743, 26.629], ["Mo", 2.22, 0.193, 26.629], ["Mo", 4.212, 9.945, 28.88], ["Mo", 3.377, 7.389, 28.895], ["Mo", 2.538, 4.831, 28.884], ["Mo", 1.623, 2.281, 28.863], ["Mo", 2.093, 11.61, 28.877], ["Mo", 1.201, 9.084, 28.89], ["Mo", 8.536, 6.552, 28.887], ["Mo", 7.682, 4.012, 28.88], ["Mo", 6.754, 1.477, 28.88], ["Mo", 7.239, 10.792, 28.888], ["Mo", 6.391, 8.25, 28.885], ["Mo", 5.552, 5.708, 28.876], ["Mo", 4.654, 3.173, 28.875], ["Mo", 3.714, 0.639, 28.866], ["Mo", 5.655, 10.417, 31.082], ["Mo", 4.893, 7.886, 31.065], ["Mo", 4.198, 5.34, 31.129], ["Mo", 3.184, 2.727, 31.12], ["Mo", 2.122, 0.139, 31.119], ["Mo", 2.545, 9.4, 31.138], ["Mo", 1.874, 6.855, 31.105], ["Mo", 1.087, 4.351, 31.069], ["Mo", 8.315, 1.907, 31.135], ["Mo", 8.731, 11.29, 31.175], ["Mo", 7.817, 8.748, 31.201], ["Mo", 7.135, 6.128, 31.176], ["Mo", 6.203, 3.571, 31.139], ["Mo", 5.201, 1.063, 31.121], ["Ir", 8.763, 5.228, 33.419], ["Ir", 7.475, 7.496, 33.482], ["Ir", 6.217, 9.837, 33.472], ["Ir", 3.46, 0.454, 33.317], ["Ir", 1.919, 2.803, 33.36], ["Ir", 3.283, 5.158, 33.443], ["Ir", 2.088, 7.598, 33.491], ["Ir", 8.915, 9.865, 33.4], ["Ir", 6.125, 0.402, 33.455], ["Ir", 4.747, 2.803, 33.324], ["Ir", 6.065, 5.15, 33.371], ["Ir", 4.757, 7.467, 33.507], ["Ir", 3.546, 9.948, 33.392], ["Ir", 0.645, 0.4, 33.354], ["Ir", 7.41, 2.823, 33.437], ["Ir", 2.0, 4.342, 35.664], ["Ir", 8.85, 6.759, 35.679], ["Ir", 7.532, 9.111, 35.712], ["Ir", 6.171, 11.468, 35.646], ["Ir", 3.377, 1.996, 35.628], ["Ir", 4.721, 4.363, 35.654], ["Ir", 3.387, 6.72, 35.688], ["Ir", 2.088, 9.141, 35.685], ["Ir", 8.9, 11.471, 35.687], ["Ir", 6.113, 1.994, 35.652], ["Ir", 7.461, 4.373, 35.665], ["Ir", 6.115, 6.734, 35.71], ["Ir", 4.802, 9.105, 35.669], ["Ir", 3.446, 11.489, 35.645], ["Ir", 0.667, 1.978, 35.662], ["Ir", 3.384, 3.567, 37.875], ["Ir", 2.039, 5.936, 37.889], ["Ir", 8.879, 8.316, 37.897], ["Ir", 7.516, 10.689, 37.891], ["Ir", 4.743, 1.207, 37.868], ["Ir", 6.106, 3.574, 37.877], ["Ir", 4.76, 5.934, 37.892], ["Ir", 3.428, 8.315, 37.89], ["Ir", 2.087, 10.693, 37.892], ["Ir", 7.463, 1.203, 37.882], ["Ir", 0.656, 3.567, 37.882], ["Ir", 7.488, 5.943, 37.892], ["Ir", 6.147, 8.313, 37.897], ["Ir", 4.799, 10.691, 37.88], ["Ir", 2.03, 1.206, 37.876]]}, "run_times": ["r²SCAN relaxation of a bulk crystal, in our DFT code, 2 runs (1 atoms): 5 to 6 s each on 8 vCPUs (AMD EPYC).", "r²SCAN relaxation of the bulk crystals on their common plane lattice, in our DFT code (1 atoms): 76 s on 16 vCPUs (AMD EPYC).", "search for the stack's forms with the learned potentials PET-MAD-XS and PET-MAD, 2 runs (248 atoms): 705 to 1,126 s each on 16 vCPUs (Intel Xeon).", "r²SCAN relaxation of the stack, in our DFT code, 4 runs (247 to 248 atoms): 115 to 180 s each on one H100.", "r²SCAN single point of a strained bulk crystal, in our DFT code (1 atoms): 92 s on 16 vCPUs (AMD EPYC).", "r²SCAN single point, in our DFT code, 2 runs (173 to 248 atoms): 195 to 278 s each on one H100.", "r²SCAN relaxation of one of the parted halves, in our DFT code (173 atoms): 62 s on one H100.", "PBEsol relaxation of a bulk crystal, in our DFT code (1 atoms): 5 s on 8 vCPUs (AMD EPYC).", "PBEsol single point, in our DFT code, 2 runs (173 to 248 atoms): 92 to 144 s each on one H100.", "RPBE relaxation of a bulk crystal, in our DFT code (1 atoms): 5 s on 8 vCPUs (AMD EPYC).", "RPBE single point, in our DFT code, 2 runs (173 to 248 atoms): 96 to 141 s each on one H100.", "r²SCAN relaxation of one of the parted halves, in our DFT code (75 atoms): 255 s on 16 vCPUs (AMD EPYC).", "r²SCAN single point, in our DFT code, in which at least one calculation stopped for want of memory: 1,235 s on 16 vCPUs (Intel Xeon).", "r²SCAN single point, in our DFT code (75 atoms): 1,861 s on 32 vCPUs (Intel Xeon).", "PBEsol single point, in our DFT code, in which at least one calculation stopped for want of memory: 686 s on 16 vCPUs (Intel Xeon).", "PBEsol single point, in our DFT code (75 atoms): 1,078 s on 32 vCPUs (AMD EPYC).", "RPBE single point, in our DFT code, in which at least one calculation stopped for want of memory: 209 s on 16 vCPUs (AMD EPYC).", "RPBE single point, in our DFT code (75 atoms): 842 s on 32 vCPUs (Intel Xeon).", "r²SCAN transmission in our DFT code (398 atoms): 324 s on one H100.", "PBEsol transmission in our DFT code (398 atoms): 194 s on one H100.", "LAK transmission in our DFT code (398 atoms): 322 s on one H100.", "transmission in our DFT code, with no result as it ran out of memory: 187 s on one H100.", "PBEsol+SOC transmission in our DFT code, in which at least one calculation stopped for want of memory: 3 s on 32 vCPUs (AMD EPYC 9755).", "PBEsol+SOC transmission in our DFT code (398 atoms): 1,223 s on one H100."]}